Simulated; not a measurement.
{"formula": "Cu6ZnGe", "space_group": "P-6m2", "property": "relaxed structure and formation energy", "method": {"name": "r²SCAN", "program": "dft", "known_error": "On alloys and other crystals with few anions or none in our tests, it missed measured formation enthalpies by 0.05 eV per atom and volumes by 1.5% on average. Its competing phases and elements may have used any of our builds. Put on one zero, their energies agreed within 0.13 meV per atom in nine of ten, but about one magnetic run in fifty ended in another state."}, "notes": ["A learned potential took the relaxation's first steps, and DFT finished it. No distortion of lower symmetry was looked for, except any that an order of spins or orbitals brings, so the crystal may be unstable against one.", "The hull is built from a list of measured and predicted phases of these elements, in the same method. Most of those were relaxed by a learned potential and then loosely by DFT, which in a few left the potential's cell as it was.", "In our tests the cohesive energies of 22 transition metals missed by 0.4 eV per atom on average, and a compound carries its elements' errors in proportion.", "The states at the Fermi level are averaged over about 0.1 eV.", "A label such as Cu1 counts that element's sites, in the structure's order.", "The formation energy is relative to fcc Cu, hcp Zn and diamond Ge.", "Our list of phases has no other structure of this formula, so none was compared."], "values": {"formation_energy_eV_per_atom": -0.028, "energy_above_hull_meV_per_atom": 10, "cohesive_energy_eV_per_atom": 3.62, "band_gap_eV": 0.0, "states_at_fermi_level_per_eV_per_atom": 0.29, "unenhanced_sommerfeld_coefficient_mJ_per_K2_per_mol_of_atoms": 0.69, "density_g_per_cm3": 8.91, "volume_Å3_per_atom": 12.09, "magnetic_order": "none", "dimensions_of_bonding": 3, "is_polar": false, "nearest_neighbours_Å": {"Cu–Cu": 2.55, "Cu–Ge": 2.58, "Cu–Zn": 2.58}, "neighbours": {"Cu1": "8 Cu (2 at 2.55, 4 at 2.57 and 2 at 2.61 Å), 2 Zn at 2.58 Å and 2 Ge at 2.58 Å [anticuboctahedron]", "Cu2": "8 Cu (6 at 2.57 and 2 at 2.59 Å), 2 Zn at 2.58 Å and 2 Ge at 2.58 Å [anticuboctahedron]", "Zn": "12 Cu at 2.58 Å [anticuboctahedron]", "Ge": "12 Cu at 2.58 Å [anticuboctahedron]"}, "shortest_distances_of_other_pairs_Å": {"Zn–Ge": 3.64}, "lowest_mixture_of_other_formulas": [{"formula": "Cu3Zn", "space_group": "Pm-3m", "share_of_atoms": 0.5, "formation_energy_eV_per_atom": -0.076, "structure_is_by_analogy": true}, {"formula": "Cu", "share_of_atoms": 0.375}, {"formula": "Ge", "share_of_atoms": 0.125}], "energy_above_that_mixture_meV_per_atom": 10}, "structure": {"cell": {"a": 5.157, "c": 4.2}, "sites": [["Cu", "3j", 0.5018, 0.4982, 0], ["Cu", "3k", 0.8326, 0.1674, 0.5], ["Zn", "1a", 0, 0, 0], ["Ge", "1d", "1/3", "2/3", 0.5]], "relaxed_in": "r²SCAN", "before_relaxation": {"source": "a calculated one from the Alexandria database", "space_group": "P-6m2", "cell": {"a": 5.245, "c": 4.235}, "sites": [["Cu", "3j", 0.5024, 0.4976, 0], ["Cu", "3k", 0.8327, 0.1673, 0.5], ["Zn", "1a", 0, 0, 0], ["Ge", "1d", "1/3", "2/3", 0.5]]}}, "notes_on_the_results": {"notes": ["The relaxed crystal is itself among the listed phases, one from Alexandria.", "No lower state came from starting with parallel spins."]}, "run_times": {"relaxation_and_ground_state": ["The learned potential PET-MAD, first guess at the structure, which DFT may not use (8 atoms): 16 s on 4 vCPUs (AMD EPYC).", "r²SCAN single point, 5 runs (8 atoms): from 9 s (441 k-points, light settings) to 15 s (1,200 k-points) on 4 vCPUs (AMD EPYC), summing to 64 s.", "r²SCAN relaxation (8 atoms, 441 k-points, 4 steps): 14 s on 4 vCPUs (AMD EPYC).", "r²SCAN relaxation (8 atoms, 1,200 k-points, 6 steps): 18 s on 16 vCPUs (AMD EPYC).", "r²SCAN single point with band energies (8 atoms, 640 k-points, bands at 209 k-points): 28 s on 4 vCPUs (AMD EPYC).", "Together these used 13 vCPU-minutes."]}}